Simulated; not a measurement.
{"formula": "Sr(NO3)2", "space_group": "Pa-3", "property": "the elastic constants, and the bulk, shear and Young's moduli, in a hybrid", "method": {"name": "small strains in a hybrid, starting from the crystal as relaxed in B3LYP", "program": "dft", "run_in": "B3LYP", "as_run": ["The DFT code strained the relaxed crystal in B3LYP. Its stresses are corrected for a coarse k-mesh by runs of r²SCAN."], "in_general": "The crystal is strained slightly along each independent direction, in the hybrid that relaxed it and its own magnetic order. Each cell's atoms are relaxed on a coarse k-mesh, and r²SCAN's change of stress on a fine one corrects for that, except in a magnetic or correlated insulator, or where a strain nearly closes r²SCAN's gap. The moduli are Hill's means at 0 K. The DFT code relaxes the crystal and each strained cell's atoms, and gives the stresses. Our own scripts combine them and fit the constants."}, "notes": ["The DFT code strained the relaxed crystal in B3LYP. Its stresses are corrected for a coarse k-mesh by runs of r²SCAN."], "structure": {"cell": {"a": 7.925}, "sites": [["Sr", "4a", 0, 0, 0], ["N", "8c", 0.3418, 0.3418, 0.3418], ["O", "24d", 0.03, 0.73, 0.7854]], "relaxed_in": "B3LYP", "starting_structure": "a measured one from the Crystallography Open Database"}, "values": {"bulk_modulus_in_GPa": 29, "shear_modulus_in_GPa": 10, "Young's_modulus_in_GPa": 26}, "notes_on_the_results": {"notes": ["Elastic constants in GPa (atoms relaxed under strains of about 1%): C₁₁ = 37.2, C₁₂ = 24.3, C₄₄ = 12.5.", "A polycrystal, by Hill's mean: bulk modulus 28.6 GPa, shear modulus 9.6 GPa, Young's modulus 25.8 GPa, Poisson's ratio 0.35.", "Held at the hybrid's lattice and not its own, and with its atoms relaxed, r²SCAN gives a bulk modulus of 25.9 GPa and a shear modulus of 10.8 GPa."]}, "run_times": {"this_calculation": ["r²SCAN relaxation in a fixed cell for the elastic constants, 3 runs (36 atoms, 54 k-points): from 8 s (4 steps) to 20 s (5 steps) on 16 vCPUs (AMD EPYC), summing to 46 s.", "B3LYP relaxation in a fixed cell for the elastic constants, 2 runs (36 atoms, 2×2×2 k-mesh, 4 steps): 32 s each on 16 vCPUs (Intel Xeon).", "r²SCAN single point for the elastic constants, 2 runs (36 atoms, 2×2×2 k-mesh): 10 s each on 4 vCPUs (AMD EPYC).", "r²SCAN single point for the elastic constants, 2 runs (36 atoms, 54 k-points): 7 to 18 s each on 16 vCPUs (AMD EPYC).", "Together these used 37 vCPU-minutes."]}}